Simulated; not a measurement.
{"formula": "Hf3Ru3Ge2Si", "space_group": "P-62m", "property": "plasma frequency and Fermi velocity", "method": {"name": "r²SCAN", "program": "The DFT code and BoltzTraP2 26.3.1", "known_error": "In our tests on 28 metals, its plasma frequencies missed the measured ones by 13% in the median and were mostly too high, most of all in the magnets Fe and FeSn, at 1.7 and 2.6 times the measured."}, "notes": ["BoltzTraP2 interpolated the bands from 312 irreducible k-points. The sums over the Fermi surface are at 300 K, without spin–orbit coupling. The plasma frequency is Drude's, unscreened. All electrons are taken to have one mean free path λ, which isn't calculated. Correlations that make electrons heavier are left out."], "caution": "Some of these results are doubtful; see the notes after them.", "values": {"plasma_frequency_eV": 4.02, "rms_fermi_velocity_1e5_m_per_s": 5.09, "resistivity_times_mean_free_path_1e-16_ohm_m2": 16.4, "lowest_plasma_frequency_eV": 1.84, "highest_plasma_frequency_eV": 6.45, "resistivity_times_mean_free_path_along_best_axis_1e-16_ohm_m2": 6.83, "resistivity_times_mean_free_path_along_worst_axis_1e-16_ohm_m2": 54.8}, "structure": {"cell": {"a": 6.718, "c": 3.661}, "sites": [["Hf", "3f", 0.4093, 0, 0], ["Ru", "3g", 0.7586, 0, 0.5], ["Ge", "2d", "1/3", "2/3", 0.5], ["Si", "1a", 0, 0, 0]], "relaxed_in": "r²SCAN", "starting_structure": "a calculated one from the Open Quantum Materials Database"}, "ground_state": {"method": "r²SCAN", "program": "dft", "energy_above_hull_meV_per_atom": 0, "magnetic_order": "none"}, "notes_on_the_results": {"notes": ["The plasma frequency is 1.84 eV in the ab plane and 6.45 along c, with a root mean square of 4.02. On their own k-mesh, these sums have 0.38 states per eV and atom at the Fermi level.", "The resistivity times λ is 54.8 × 10⁻¹⁶ Ω m² in the ab plane and 6.83 along c, with a harmonic mean of 16.4.", "Its free electrons move almost only along one direction. Such a metal often opens a gap by a Peierls distortion, which needs a larger cell or less symmetry than the relaxation allows."]}, "run_times": {"this_property": ["r²SCAN single point with band energies, 2 runs (9 atoms, 396 k-points): 24 s (bands at 56 k-points) and 37 s (bands at 140 k-points) on 4 vCPUs (AMD EPYC).", "r²SCAN single point with band energies, 3 runs (9 atoms, 396 k-points): from 17 s (bands at 312 k-points) to 26 s (bands at 320 k-points) on 16 vCPUs (AMD EPYC), summing to 66 s.", "BoltzTraP2, band interpolation and Boltzmann transport, 3 runs (9 atoms, 5 bands): from 4 s (312 irreducible k-points) to 5 s (140 irreducible k-points) on 4 vCPUs (AMD EPYC), summing to 14 s.", "Together these used 23 vCPU-minutes."]}}